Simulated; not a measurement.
{"formula": "LuV6Sn6", "space_group": "P6/mmm", "property": "electron–phonon coupling and superconductivity", "method": {"name": "Harmonic phonons and their coupling to the electrons by linear response in PBEsol, with spin–orbit coupling, and then the isotropic Eliashberg equations, with an assumed μ* of 0.13, the conventional value (arXiv:cond-mat/9604124), which we take at the phonons' root mean square energy", "program": "dft", "known_error": "In our tests on 11 heavy superconductors it gave 0.4 to 3.4 times the measured transition temperatures, and typically 0.8 times."}, "notes": ["The mesh of phonons stands for a supercell 16 Å wide. The electrons' smearing of 0.4 eV, with which the phonons were calculated, can hide a weak charge-density wave. For the sums over the Fermi surface, the phonons and their coupling were interpolated onto a much denser mesh.", "The anisotropic transition temperature is from equations that let the gap vary over the Fermi surface, and follow the density of states away from the Fermi level.", "A transition temperature of zero means that none was found down to 0.1 K.", "It's in PBEsol since we don't run r²SCAN's linear response with spin–orbit coupling."], "caution": "Some of these results are doubtful; see the notes after them.", "values": {"electron_phonon_coupling_lambda": 0.25, "lambda_by_the_element_that_moves": {"Lu": 0.06, "V": 0.07, "Sn": 0.11}, "three_lowest_branches_share_of_lambda_percent": 48, "most_strongly_coupled_share_of_the_zone_that_gives_half_of_lambda_percent": 34, "superconducting_temperature_K": 0.0, "superconducting_temperature_at_other_mu_star_K": {"0.10": 0, "0.16": 0}, "superconducting_temperature_anisotropic_K": 0.26, "sommerfeld_coefficient_with_phonon_enhancement_mJ_per_K2_per_mol_of_formula_units": 9.9, "states_of_both_spins_at_fermi_level_per_eV_per_atom": 0.26, "plasma_energy_eV": 1.8, "root_mean_square_fermi_speed_1e6_m_per_s": 0.29, "coupling_weighted_logarithmic_mean_phonon_energy_meV": 10, "coupling_weighted_root_mean_square_phonon_energy_meV": 18, "lambda_times_mean_square_phonon_energy_meV2": 76, "phonon_energy_below_which_half_of_lambda_lies_meV": 11, "highest_phonon_energy_meV": 39}, "structure": {"cell": {"a": 5.455, "c": 9.202}, "sites": [["Lu", "1a", 0, 0, 0], ["V", "6i", 0.5, 0, 0.248], ["Sn", "2c", "1/3", "2/3", 0], ["Sn", "2d", "1/3", "2/3", 0.5], ["Sn", "2e", 0, 0, 0.3267]], "relaxed_in": "r²SCAN", "starting_structure": "a calculated one from the Open Quantum Materials Database"}, "ground_state": {"method": "r²SCAN", "program": "dft", "energy_above_hull_meV_per_atom": 0, "magnetic_order": "none"}, "notes_on_the_results": {"notes": ["A separate calculation in r²SCAN, without spin–orbit coupling, found an imaginary harmonic phonon, of 2.2i meV. So the crystal may distort, or its softest phonons may depend much on the method or the meshes, and these values may be well off.", "The values aren't for the structure given, but for the one to which it relaxes again in PBEsol without spin–orbit coupling, where its volume is 2.2% smaller.", "The density of states is averaged over much less than 0.1 eV, and a mean over that range differs from it.", "With an eighth of the points on the mesh for the Fermi surface, λ comes out within 1%. The density of states on the mesh for the Fermi surface is 7% above the converged one, so λ is probably about as much too high. The figure that is given for the states at the Fermi level is the converged one, and not the mesh's. There were 2 runs, in which the phonons' mesh, the k-points and the Fermi surface's mesh stood for supercells of the following widths. At 16, 32 and 97 Å, the Fermi surface wasn't well resolved, and λ was 0.25. The run at 16, 32 and 130 Å gave this result. The phonons' own mesh wasn't refined. At q = (0.5, 0, 0) and q = (0.5, 0, 0.5) in the reciprocal axes of the cell that is given, where a distortion would double the primitive cell, the phonons are merely interpolated, so an instability there could be missed.", "A run warned that the anisotropic equations gave gaps of both signs. An assumed μ* can then stand for too little repulsion, so their transition temperature may be too high."]}, "run_times": {"this_property": ["PBEsol single point, 2 runs (13 atoms): 5 s (75 k-points) and 12 s (486 k-points) on 4 vCPUs (AMD EPYC).", "PBEsol relaxation (13 atoms, 196 k-points, 5 steps): 28 s on 4 vCPUs (Intel Xeon).", "PBEsol+SOC DFPT electron–phonon coupling with its ground state, Boltzmann resistivity and Eliashberg equations, 2 runs (13 atoms, 144 k-points, 18-point q-mesh): 70 min (9,216-point fine k- and q-mesh) and 1.9 h (3,888-point fine k- and q-mesh) on 60 vCPUs (Intel Xeon).", "Together these used 186 vCPU-hours."]}}